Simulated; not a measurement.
{"formula": "Cs3Na2Cl5", "space_group": "Immm", "property": "effective masses", "method": {"name": "r²SCAN+rVV10 without spin–orbit coupling or phonons, as the bare bands' conductivity masses, averaged over each edge's carriers at 300 K", "program": "The DFT code and BoltzTraP2 26.3.1", "known_error": "We have no test on bands as narrow as its holes', whose masses depend strongly on the functional, and whose real carriers often hop as small polarons, while in our tests the electrons' masses of 12 semiconductors were 8% off HSE06's."}, "notes": ["A carrier's mass is the harmonic mean over directions.", "The distance to the next band is the least at one k-point, among the states within 0.1 eV of the edge.", "The remaining notes are on the crystal's structure and ground state.", "The gap of a halide in r²SCAN+rVV10 is typically 25 to 35% too narrow, by our tests."], "values": {"electron_mass_mₑ": 0.46, "electron_masses_by_direction_mₑ": {"along a": 0.44, "along b": 0.46, "along c": 0.47}, "electron_density_of_states_mass_mₑ": 0.45, "effective_density_of_conduction_states_at_300_K_per_cm3": 7.5e+18, "conduction_bottom_at": "Γ", "distance_to_the_next_conduction_band_eV": 0.47, "hole_mass_mₑ": 3.4, "hole_masses_by_direction_mₑ": {"along b": 1.8, "along a": 3.4, "along c": 31}, "hole_density_of_states_mass_mₑ": 3.1, "effective_density_of_valence_states_at_300_K_per_cm3": 1.4e+20, "valence_top_at": "Γ", "distance_to_the_next_valence_band_eV": 0.03}, "structure": {"cell": {"a": 4.23, "b": 5.622, "c": 25.866}, "sites": [["Cs", "2a", 0, 0, 0], ["Cs", "4j", 0.5, 0, 0.3874], ["Na", "4j", 0.5, 0, 0.2152], ["Cl", "2c", 0.5, 0.5, 0], ["Cl", "4i", 0, 0, 0.2798], ["Cl", "4j", 0.5, 0, 0.1114]], "relaxed_in": "r²SCAN+rVV10", "starting_structure": "a calculated one, made by putting other elements into a structure from the Materials Project or the Crystallography Open Database and relaxing it with the learned potential PET-OMat"}, "ground_state": {"method": "r²SCAN+rVV10", "program": "dft", "energy_above_hull_meV_per_atom": 24, "magnetic_order": "none"}, "run_times": {"this_property": ["r²SCAN+rVV10 single point with band energies, 2 runs (10 atoms, 40 k-points): 10 s (bands at 27 k-points) and 21 s (bands at 40 k-points) on 4 vCPUs (Intel Xeon).", "r²SCAN+rVV10 single point with band energies, 4 runs (10 atoms, 40 k-points): from 10 s (bands at 146 k-points) to 18 s (bands at 320 k-points) on 16 vCPUs (Intel Xeon), summing to 56 s.", "BoltzTraP2, band interpolation and Boltzmann transport (10 atoms, 9 bands, 335 irreducible k-points): 11 s on 4 vCPUs (AMD EPYC).", "Together these used 18 vCPU-minutes."]}}